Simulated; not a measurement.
{"film": "amorphous In–Ga–Zn oxide (In:Ga:Zn = 1:2:1)", "defect": "one added H", "series": "Added H atoms in amorphous In–Ga–Zn oxide (In:Ga:Zn = 1:2:1), from site to site", "method": "Plane-wave PAW DFT in our DFT code, at the one k-point (¼, ¼, ¼) and at the film's own fixed lattice. r²SCAN found the structures, with the middle of a smooth cutoff at 330 eV in the searches and then at 540 eV. HSE06, DD-PBE0 and HISS are single points at those structures, at 510 eV. DD-PBE0 has 1/ε∞ = 0.287 of exact exchange, by the film's calculated ε∞, and HISS is a double range-separated hybrid. An even number of electrons was relaxed without spin, and then tested for a lower magnetic state in r²SCAN, but in the hybrids only at saddles with a narrow gap. \"HSE06, relaxed\" is no single point, but has each structure converged again in HSE06. At each charge DFT relaxed starting structures about the site, and for a full shell that stayed there a learned potential proposed more. The lowest form at the site was taken, which needn't be the lowest in the cell. Where hops were searched, it then settled, step by step, into any lower minimum that it reaches with its electrons kept, either over less than 0.2 eV or, if that minimum is no hop away, by a way no higher than its lowest hop. Values are for the settled form unless they say otherwise. H was searched throughout one sphere, of radius 3.5 Å about an O, so its forms lie at different places. At +1 it's a hydroxyl. At −1 it was searched as H⁻ on metal, and separately as a hydroxyl beside two electrons that metals trap within 4.2 Å of the H, and a level takes the lower of those in each method unless it says otherwise. That second search mostly began by drawing two metals together as the O between them made way. It had no learned potential, hops or settling, so how fast its form arises is unknown, and charge 0 wasn't started from it. A hop moves an O or H by over 1.5 Å to another site, or changes what an H is bonded to. It keeps any trapped electrons at every minimum and saddle on its way, and in r²SCAN has a barrier back of at least 0.15 eV. Its barrier is r²SCAN's highest saddle over the start, with no zero-point energy or correction for images. Where it has several, those within 0.1 eV of that one were tested too, and some lower ones, as where its prefactor is large. Its rate adds the waiting time over any of them that lengthens the wait by a quarter or more in some method. An untested one may still be the slowest. A rate is along that one way, and counts no time in any minimum but the start. A hop's end may fall further. A single hop may be undone, so these aren't the activation energies of diffusion. Climbing-image nudged elastic bands (NEBs) ran towards the likeliest neighbouring minima. A saddle was sought at each hump, and any that converged was relaxed down both sides, until saddles, or NEBs with no hump, joined the two ends, or a few rounds had run. The lowest hops found are given, with each sort of end in turn. Rates are from harmonic transition-state theory with quantum modes and no thermal expansion, times Skodje and Truhlar's tunnelling factor for a parabolic barrier. A prefactor is one saddle's rate divided by exp(−barrier/kT), so it includes the zero-point energy, which the barrier leaves out. Every method's rate has r²SCAN's prefactor, in which any other mode within 15 cm⁻¹ of zero counts as 15. The modes are the whole cell's, at the lower cutoff. Structures and charges are r²SCAN's. In, Ga and Zn count as bonded to O within 2.65, 2.35 and 2.5 Å, and to H within 2.45, 2.2 and 2.25. A bond to O is broken or made if it passes that by 0.15 Å on both sides. Coordinates are in Å from the O, the vacant site, the H or the middle of two H.", "film's_making": "The film is modelled by 8 cubic, periodic and stoichiometric cells of 171 atoms, with no surface and no hydrogen of their own. A learned potential cooled each from a melt, at 10 K/ps from 1,900 to 700 K, at no pressure. r²SCAN relaxed the cells to zero pressure, though a cube keeps a shear stress of about 1 GPa, and aged them: it put a vacancy (neutral, and +2) or a proton at each O, or a hydride beside each metal atom, relaxed, undid that and relaxed again, and kept any form that was over 0.04 eV lower with no O–O or metal–metal bond. A wider search can still find lower ones. A sputtered or ALD film isn't made so, and its structure may differ.", "known_errors": "At 34 sites r²SCAN's search was repeated with twice the effort and another seed. Of their 50 lowest barriers, 37 stayed within 0.05 eV. The rest moved by a median of 24%, and three several-fold, mostly as the defect began in another form. At the full cutoff and with opposite finite differences, 12 hops' r²SCAN prefactors moved by 0.08 of a decade (root mean square; 20%), but the harmonic approximation itself wasn't tested. Converged again in cells eight times as large, in r²SCAN at the lower cutoff, 61 barriers moved by 0.10 eV (root mean square; 12% of their mean), and most where the defect rearranges the film widely. Nine more had saddles whose filled level lay over r²SCAN's conduction edge or within 0.3 eV of it, and at least four of those ionised. Even with their electrons kept at the defect, the nine fell by 25% on average (17% in HSE06 at those structures), and two by over 75%. At the same structures, 31 r²SCAN barriers differed in VASP by 0.05 eV (root mean square; 6%). Against the RPA at the same structures, 36 barriers of defects with H were on average 12% lower in r²SCAN, and 7 to 8% in HSE06 and DD-PBE0, while HISS's scattered by 12%. For 24 of bare vacancies, the root mean square difference was 5% in HSE06 and DD-PBE0, 10% in r²SCAN and 14% in HISS. ", "lab_check": "We found no measurement of single hops in a film, or of H⁻'s, so only H⁺'s long-range diffusion was tested. For H⁺ in crystalline In₂O₃, HSE06's diffusivity at 450 °C was 6 times the measured one, within our bar of 30 times, but its activation energy was 44% (0.21 eV) too high, which misses our bar of 25%. In amorphous InGaZnO₄, HSE06's diffusivity (a geometric mean of eight cells) was off from four measured ones by a factor of 12 (from the logarithms' root mean square), within the bar of 30, being about 12 times too low at 100 °C and 19 times too high at 400. Its activation energy was 54% (0.44 eV) over the slope through those four, which misses the bar of 25%, and the other methods' were 46 to 68% over. The search was widened after the first comparison, in which HSE06 had a factor of 14 and 61%. The four are from one study, by way of a later paper's figure, of films rich in H whose ratio we took to be 1:1:1, and don't lie on one line: deuterium's slope up to 200 °C is 0.89 eV, and H's from 300 °C is 1.29. In crystalline ZnO, where we set no bar as measured slopes disagree, HSE06's diffusivity at 300 °C was about 85 times two measured ones, which traps may lower. Models of films' anneals and transistors' drift that were built on like calculations have missed their tests against measurements.", "cell": {"atoms": "In18 Ga36 Zn18 O99", "side_Å": 12.88, "film's_density_g/cm³": 5.66}, "site": "cell 2, site 124, an O that was chosen at random, apart from its cell's others", "charges": [{"charge": "+1", "start": {"hydrogen_is": "a hydroxyl", "hydrogen": [{"nearest_O_Å": 0.967, "next_O_Å": 2.31, "between_those_O_Å": 3.19, "nearest_O's_metals": "In at 2.12 Å (6 O), In at 2.31 Å (6 O)", "Bader_charge_e": 0.58}]}, "search": "15 relaxations at neighbouring places, 48 NEBs and 38 saddles", "hops": [{"hop": "the proton moves to another O", "saddles_on_the_way": 8, "at_the_highest": "H turns on its O", "H_moves_Å": [5.17], "film's_change": {"furthest_move": "O by 1.33 Å", "move_over_0.5_Å": "5 O and 1 Zn", "bonds_broken": "3 In–O, 1 Ga–O and 1 Zn–O", "bonds_made": "2 In–O, 4 Ga–O and 3 Zn–O"}, "saddle": {"its_unstable_mode_moves_most": "H", "hydrogen": [{"nearest_O_Å": 0.964, "next_O_Å": 1.88, "between_those_O_Å": 2.72, "nearest_O's_metals": "Zn at 1.93 Å (4 O), In at 2.29 Å (6 O)", "Bader_charge_e": 0.57}], "atoms_within_3.5_Å_of_the_moving_H_xyz": "H 0.00 0.00 0.00; O 0.89 0.28 0.22; O -1.58 0.50 -0.88; O -0.61 -1.95 -0.31; Ga -0.62 -0.80 -1.85; Zn 0.46 1.31 1.80; O 0.87 -0.05 -2.65; In -2.55 0.69 0.96; In 2.44 0.88 -1.35; Ga 2.49 -0.98 1.43; Ga 0.75 -2.97 0.39; O -1.31 1.70 2.42; O 1.85 0.32 2.70; O 1.16 -2.34 2.08; O 2.44 -2.30 -0.06; O 3.37 0.45 0.46; Ga -2.27 -2.58 0.26", "imaginary_wavenumber_cm⁻¹": 427}, "end": {"hydrogen_is": "a hydroxyl", "hydrogen": [{"nearest_O_Å": 0.972, "next_O_Å": 1.92, "between_those_O_Å": 2.5, "nearest_O's_metals": "Zn at 1.92 Å (4 O), In at 2.23 Å (7 O), Ga at 2.31 Å (5 O)", "Bader_charge_e": 0.59}]}, "end_over_the_start_eV": {"r²SCAN": 0.58, "HSE06": 0.62, "DD-PBE0": 0.65, "HISS": 0.78, "HSE06, relaxed": 0.6}, "barrier_eV": {"r²SCAN": 1.06, "HSE06": 1.12, "DD-PBE0": 1.16, "HISS": 1.32, "HSE06, relaxed": 1.1}, "barrier's_range_across_methods": {"eV": 0.26, "percent_of_their_mean": 22}, "zero-point_change_eV": -0.05, "other_saddles_that_slow_it": [{"over_r²SCAN's_highest_eV": {"r²SCAN": -0.1, "HSE06": -0.15, "DD-PBE0": -0.18, "HISS": -0.26}, "imaginary_wavenumber_cm⁻¹": 477, "zero-point_change_eV": -0.04, "prefactor_THz": {"100 °C": 17.0, "250 °C": 14.0, "400 °C": 12.0}}, {"over_r²SCAN's_highest_eV": {"r²SCAN": -0.11, "HSE06": -0.11, "DD-PBE0": -0.12, "HISS": -0.1}, "imaginary_wavenumber_cm⁻¹": 53, "zero-point_change_eV": -0.03, "prefactor_THz": {"100 °C": 2.7, "250 °C": 2.3, "400 °C": 2.1}}, {"over_r²SCAN's_highest_eV": {"r²SCAN": -0.11, "HSE06": -0.17, "DD-PBE0": -0.19, "HISS": -0.24}, "imaginary_wavenumber_cm⁻¹": 674, "zero-point_change_eV": -0.13, "prefactor_THz": {"100 °C": 120.0, "250 °C": 38.0, "400 °C": 21.0}}, {"over_r²SCAN's_highest_eV": {"r²SCAN": -0.11, "HSE06": -0.14, "DD-PBE0": -0.14, "HISS": -0.15}, "imaginary_wavenumber_cm⁻¹": 33, "zero-point_change_eV": -0.04, "prefactor_THz": {"100 °C": 7.8, "250 °C": 6.1, "400 °C": 5.4}}], "rates": {"100 °C": {"prefactor_THz": 76.0, "log10_of_the_rate_per_second": {"r²SCAN": -0.9, "HSE06": -1.5, "DD-PBE0": -2.1, "HISS": -4.3, "HSE06, relaxed": -1.3}, "range_in_decades": 3.4, "H's_rate_over_D's": 1.1}, "250 °C": {"prefactor_THz": 58.0, "log10_of_the_rate_per_second": {"r²SCAN": 2.9, "HSE06": 2.4, "DD-PBE0": 2.1, "HISS": 0.5, "HSE06, relaxed": 2.6}, "range_in_decades": 2.4, "H's_rate_over_D's": 1.1}, "400 °C": {"prefactor_THz": 52.0, "log10_of_the_rate_per_second": {"r²SCAN": 4.9, "HSE06": 4.6, "DD-PBE0": 4.3, "HISS": 3.1, "HSE06, relaxed": 4.7}, "range_in_decades": 1.8, "H's_rate_over_D's": 1.1}}, "notes": ["Its rates, and H's over D's (in r²SCAN), count the other saddles given too, while the barrier and the prefactor beside them are those of r²SCAN's highest alone. A height over it is from single points at both saddles, as the search left them, with spin tested only at a narrow gap. Relaxed HSE06 takes HSE06's."]}, {"hop": "the proton moves to another O", "saddles_on_the_way": 2, "H_moves_Å": [1.97], "film's_change": {"furthest_move": "O by 1.47 Å", "move_over_0.5_Å": "7 O, 2 Zn and 1 Ga", "bonds_broken": "4 In–O, 2 Ga–O and 2 Zn–O", "bonds_made": "3 In–O, 5 Ga–O and 3 Zn–O"}, "saddle": {"its_unstable_mode_moves_most": "H", "hydrogen": [{"nearest_O_Å": 1.175, "next_O_Å": 1.31, "between_those_O_Å": 2.39, "nearest_O's_metals": "Ga at 1.89 Å (4 O), In at 2.21 Å (5 O), In at 2.25 Å (6 O)", "Bader_charge_e": 0.61}], "atoms_within_3.5_Å_of_the_moving_H_xyz": "H 0.00 0.00 0.00; O -1.06 0.44 -0.24; O 1.30 0.09 -0.14; In 0.37 1.11 -1.85; In -1.03 2.39 0.79; Ga -2.81 -0.25 -0.03; Ga 2.10 1.41 1.30; O 0.05 -0.89 -2.76; O -1.00 0.80 2.69; O 0.36 2.89 -0.78; O 1.80 -0.06 2.46; Ga 0.15 -0.60 3.05; O -0.16 -2.25 2.22; In 2.85 -0.83 -1.32; O 0.77 2.60 1.83; O -2.85 -1.34 1.46", "imaginary_wavenumber_cm⁻¹": 1036}, "end": {"hydrogen_is": "a hydroxyl", "hydrogen": [{"nearest_O_Å": 0.976, "next_O_Å": 2.19, "between_those_O_Å": 2.81, "nearest_O's_metals": "Ga at 1.97 Å (4 O), In at 2.29 Å (6 O), In at 2.32 Å (5 O)", "Bader_charge_e": 0.6}]}, "end_over_the_start_eV": {"r²SCAN": 0.94, "HSE06": 1.03, "DD-PBE0": 1.07, "HISS": 1.23, "HSE06, relaxed": 1.01}, "barrier_eV": {"r²SCAN": 1.24, "HSE06": 1.33, "DD-PBE0": 1.39, "HISS": 1.58, "HSE06, relaxed": 1.31}, "barrier's_range_across_methods": {"eV": 0.33, "percent_of_their_mean": 24}, "zero-point_change_eV": -0.17, "rates": {"100 °C": {"prefactor_THz": 7100.0, "log10_of_the_rate_per_second": {"r²SCAN": -0.9, "HSE06": -2.1, "DD-PBE0": -2.9, "HISS": -5.5, "HSE06, relaxed": -1.8}, "range_in_decades": 4.5, "H's_rate_over_D's": 4.6}, "250 °C": {"prefactor_THz": 1500.0, "log10_of_the_rate_per_second": {"r²SCAN": 3.2, "HSE06": 2.4, "DD-PBE0": 1.8, "HISS": 0.0, "HSE06, relaxed": 2.6}, "range_in_decades": 3.2, "H's_rate_over_D's": 3.0}, "400 °C": {"prefactor_THz": 690.0, "log10_of_the_rate_per_second": {"r²SCAN": 5.5, "HSE06": 4.9, "DD-PBE0": 4.5, "HISS": 3.0, "HSE06, relaxed": 5.1}, "range_in_decades": 2.5, "H's_rate_over_D's": 2.4}}}, {"hop": "the proton moves to another O", "saddles_on_the_way": 4, "H_moves_Å": [3.75], "film's_change": {"furthest_move": "O by 1.88 Å", "move_over_0.5_Å": "7 O and 4 Ga", "bonds_broken": "4 In–O, 4 Ga–O and 1 Zn–O", "bonds_made": "2 In–O, 5 Ga–O and 2 Zn–O"}, "saddle": {"its_unstable_mode_moves_most": "H", "hydrogen": [{"nearest_O_Å": 1.208, "next_O_Å": 1.24, "between_those_O_Å": 2.39, "nearest_O's_metals": "Ga at 1.84 Å (4 O), Ga at 1.89 Å (4 O)", "Bader_charge_e": 0.64}], "atoms_within_3.5_Å_of_the_moving_H_xyz": "H 0.00 0.00 0.00; O -1.11 -0.16 0.44; O 1.24 -0.04 0.03; Ga -0.43 -1.59 1.47; Ga 1.67 0.94 1.59; O 0.03 2.59 -0.30; Ga 2.15 -0.30 -1.53; O 0.87 -0.75 2.44; O -0.52 -2.80 0.05; O -1.44 0.51 -2.53; Ga -1.13 2.17 -1.67; Ga -2.92 -0.50 0.48; O 1.09 -1.45 -2.49; O 0.42 1.95 2.55; Zn 0.84 -3.03 -1.31; O 2.39 1.39 -2.13", "imaginary_wavenumber_cm⁻¹": 960}, "end": {"hydrogen_is": "a hydroxyl", "hydrogen": [{"nearest_O_Å": 1.0, "next_O_Å": 1.72, "between_those_O_Å": 2.65, "nearest_O's_metals": "Ga at 1.86 Å (4 O), Ga at 1.93 Å (5 O)", "Bader_charge_e": 0.64}]}, "end_over_the_start_eV": {"r²SCAN": 1.47, "HSE06": 1.51, "DD-PBE0": 1.55, "HISS": 1.69, "HSE06, relaxed": 1.5}, "barrier_eV": {"r²SCAN": 1.64, "HSE06": 1.68, "DD-PBE0": 1.72, "HISS": 1.88, "HSE06, relaxed": 1.67}, "barrier's_range_across_methods": {"eV": 0.25, "percent_of_their_mean": 14}, "zero-point_change_eV": -0.15, "rates": {"100 °C": {"prefactor_THz": 320.0, "log10_of_the_rate_per_second": {"r²SCAN": -7.6, "HSE06": -8.2, "DD-PBE0": -8.8, "HISS": -10.9, "HSE06, relaxed": -8.1}, "range_in_decades": 3.3, "H's_rate_over_D's": 2.8}, "250 °C": {"prefactor_THz": 97.0, "log10_of_the_rate_per_second": {"r²SCAN": -1.8, "HSE06": -2.2, "DD-PBE0": -2.6, "HISS": -4.1, "HSE06, relaxed": -2.1}, "range_in_decades": 2.4, "H's_rate_over_D's": 2.4}, "400 °C": {"prefactor_THz": 51.0, "log10_of_the_rate_per_second": {"r²SCAN": 1.5, "HSE06": 1.1, "DD-PBE0": 0.8, "HISS": -0.4, "HSE06, relaxed": 1.2}, "range_in_decades": 1.9, "H's_rate_over_D's": 2.1}}}, {"hop": "the proton moves to another O", "saddles_on_the_way": 2, "H_moves_Å": [3.57], "film's_change": {"furthest_move": "O by 1.55 Å", "move_over_0.5_Å": "8 O, 3 Zn and 1 Ga", "bonds_broken": "4 In–O, 2 Ga–O and 4 Zn–O", "bonds_made": "2 In–O, 5 Ga–O and 4 Zn–O"}, "saddle": {"its_unstable_mode_moves_most": "H", "hydrogen": [{"nearest_O_Å": 1.218, "next_O_Å": 1.27, "between_those_O_Å": 2.41, "nearest_O's_metals": "Ga at 1.90 Å (4 O), In at 2.20 Å (5 O), Zn at 2.20 Å (4 O)", "Bader_charge_e": 0.6}], "atoms_within_3.5_Å_of_the_moving_H_xyz": "H 0.00 0.00 0.00; O 1.04 -0.61 -0.13; O -0.95 0.70 -0.48; In 0.12 -0.26 -2.09; O -1.04 0.70 2.12; Ga -0.64 2.20 0.91; Ga 2.59 0.24 0.57; Ga 0.30 -0.31 2.83; Zn 1.26 -2.51 0.96; O -0.10 -1.99 2.23; O 2.03 0.27 2.31; O 0.43 3.10 -0.39; O -0.52 1.57 -3.04; O -0.30 -2.26 -2.61", "imaginary_wavenumber_cm⁻¹": 1215}, "end": {"hydrogen_is": "a hydroxyl", "hydrogen": [{"nearest_O_Å": 0.978, "next_O_Å": 2.01, "between_those_O_Å": 2.97, "nearest_O's_metals": "Ga at 1.89 Å (4 O), In at 2.12 Å (5 O)", "Bader_charge_e": 0.61}]}, "end_over_the_start_eV": {"r²SCAN": 0.85, "HSE06": 0.92, "DD-PBE0": 0.94, "HISS": 1.03, "HSE06, relaxed": 0.9}, "barrier_eV": {"r²SCAN": 1.64, "HSE06": 1.7, "DD-PBE0": 1.75, "HISS": 1.94, "HSE06, relaxed": 1.68}, "barrier's_range_across_methods": {"eV": 0.3, "percent_of_their_mean": 17}, "zero-point_change_eV": -0.17, "rates": {"100 °C": {"prefactor_THz": 9000.0, "log10_of_the_rate_per_second": {"r²SCAN": -6.2, "HSE06": -7.0, "DD-PBE0": -7.7, "HISS": -10.2, "HSE06, relaxed": -6.8}, "range_in_decades": 4.0, "H's_rate_over_D's": 6.5}, "250 °C": {"prefactor_THz": 1400.0, "log10_of_the_rate_per_second": {"r²SCAN": -0.6, "HSE06": -1.2, "DD-PBE0": -1.7, "HISS": -3.5, "HSE06, relaxed": -1.1}, "range_in_decades": 2.9, "H's_rate_over_D's": 3.4}, "400 °C": {"prefactor_THz": 580.0, "log10_of_the_rate_per_second": {"r²SCAN": 2.5, "HSE06": 2.0, "DD-PBE0": 1.7, "HISS": 0.3, "HSE06, relaxed": 2.2}, "range_in_decades": 2.2, "H's_rate_over_D's": 2.6}}}]}, {"charge": "−1", "start": {"hydrogen_is": "H on metal", "hydrogen": [{"nearest_O_Å": 2.577, "its_metals": "In at 1.78 Å (4 O)", "Bader_charge_e": -0.4}]}, "search": "43 relaxations at neighbouring places, 22 NEBs and 24 saddles", "ionising": "It can give electrons to the conduction band, as it becomes a hydroxyl. In r²SCAN the lowest such way found has its top 1.26 eV over the start. That is only an upper bound, and has no rate, since the band lies well over its true edge at this k-point.", "hops": [{"hop": "H moves among the metals", "saddles_on_the_way": 2, "at_the_highest": "a rearrangement on the way", "H_moves_Å": [1.81], "film's_change": {"furthest_move": "O by 1.39 Å", "move_over_0.5_Å": "5 O, 1 Ga and 1 Zn", "bonds_broken": "1 In–O, 4 Ga–O and 1 Zn–O", "bonds_made": "1 In–O, 2 Ga–O and 2 Zn–O"}, "saddle": {"its_unstable_mode_moves_most": "In", "hydrogen": [{"nearest_O_Å": 2.578, "its_metals": "Ga at 1.86 Å (4 O), In at 2.21 Å (4 O)", "Bader_charge_e": -0.52}], "moving_O's_metals": "Ga at 1.81 Å (4 O), Zn at 1.88 Å (4 O), In at 2.11 Å (6 O)", "atoms_within_3.5_Å_of_the_moving_O_xyz": "O 0.00 0.00 0.00; Ga 1.02 1.24 0.82; Zn 0.11 -0.62 -1.77; In -1.83 -0.15 1.05; O -0.38 -0.74 2.54; O 2.70 0.81 0.16; O -2.78 0.45 -0.78; In 0.60 -2.35 1.74; O 2.01 -2.21 -0.19; O -2.15 -2.08 0.04; O 2.00 -0.23 -2.28; O 0.57 3.01 0.43; O -1.83 1.81 1.89; O 1.05 1.63 2.65; Ga 3.09 -0.78 -0.80; O -0.87 0.43 -3.20", "imaginary_wavenumber_cm⁻¹": 87}, "end": {"hydrogen_is": "H on metal", "hydrogen": [{"nearest_O_Å": 2.437, "its_metals": "Ga at 1.67 Å (4 O), In at 2.26 Å (5 O)", "Bader_charge_e": -0.49}]}, "end_over_the_start_eV": {"r²SCAN": 0.39, "HSE06": 0.34, "DD-PBE0": 0.34, "HISS": 0.31, "HSE06, relaxed": 0.34}, "barrier_eV": {"r²SCAN": 0.69, "HSE06": 0.68, "DD-PBE0": 0.71, "HISS": 0.75, "HSE06, relaxed": 0.67}, "barrier's_range_across_methods": {"eV": 0.08, "percent_of_their_mean": 12}, "zero-point_change_eV": -0.04, "rates": {"100 °C": {"prefactor_THz": 92.0, "log10_of_the_rate_per_second": {"r²SCAN": 4.7, "HSE06": 4.7, "DD-PBE0": 4.4, "HISS": 3.8, "HSE06, relaxed": 4.9}, "range_in_decades": 1.1, "H's_rate_over_D's": 1.2}, "250 °C": {"prefactor_THz": 76.0, "log10_of_the_rate_per_second": {"r²SCAN": 7.3, "HSE06": 7.3, "DD-PBE0": 7.1, "HISS": 6.6, "HSE06, relaxed": 7.4}, "range_in_decades": 0.8, "H's_rate_over_D's": 1.1}, "400 °C": {"prefactor_THz": 69.0, "log10_of_the_rate_per_second": {"r²SCAN": 8.7, "HSE06": 8.7, "DD-PBE0": 8.5, "HISS": 8.2, "HSE06, relaxed": 8.8}, "range_in_decades": 0.6, "H's_rate_over_D's": 1.1}}}, {"hop": "H moves among the metals", "saddles_on_the_way": 1, "at_the_highest": "a rearrangement on the way", "H_moves_Å": [1.57], "film's_change": {"furthest_move": "O by 1.33 Å", "move_over_0.5_Å": "6 O, 1 Ga, 2 Zn and 1 In", "bonds_broken": "2 In–O, 3 Ga–O and 2 Zn–O", "bonds_made": "1 In–O and 3 Zn–O"}, "saddle": {"its_unstable_mode_moves_most": "Ga", "hydrogen": [{"nearest_O_Å": 2.575, "its_metals": "Ga at 2.06 Å (4 O), In at 2.16 Å (5 O)", "Bader_charge_e": -0.52}], "atoms_within_3.5_Å_of_the_moving_H_xyz": "H 0.00 0.00 0.00; Ga -1.00 -0.25 1.79; In 0.73 -0.46 -1.98; O -1.57 -1.79 0.99; O 0.53 0.23 2.70; O 0.53 1.58 -2.34; O 0.79 -2.47 -1.23; Ga -0.67 -2.83 -0.21; O -2.22 1.10 1.84; O -1.20 -0.85 -2.74; O 2.90 -0.43 -1.48; O 1.36 -2.49 1.68; O -0.95 3.17 0.05; Ga -2.48 2.25 0.41", "imaginary_wavenumber_cm⁻¹": 223}, "end": {"hydrogen_is": "H on metal", "hydrogen": [{"nearest_O_Å": 2.55, "its_metals": "Ga at 1.57 Å (3 O)", "Bader_charge_e": -0.43}]}, "end_over_the_start_eV": {"r²SCAN": 0.56, "HSE06": 0.49, "DD-PBE0": 0.47, "HISS": 0.33, "HSE06, relaxed": 0.47}, "barrier_eV": {"r²SCAN": 0.97, "HSE06": 0.95, "DD-PBE0": 0.95, "HISS": 0.9, "HSE06, relaxed": 0.95}, "barrier's_range_across_methods": {"eV": 0.08, "percent_of_their_mean": 8}, "zero-point_change_eV": -0.03, "rates": {"100 °C": {"prefactor_THz": 22.0, "log10_of_the_rate_per_second": {"r²SCAN": 0.2, "HSE06": 0.5, "DD-PBE0": 0.5, "HISS": 1.2, "HSE06, relaxed": 0.5}, "range_in_decades": 1.0, "H's_rate_over_D's": 1.5}, "250 °C": {"prefactor_THz": 19.0, "log10_of_the_rate_per_second": {"r²SCAN": 3.9, "HSE06": 4.1, "DD-PBE0": 4.1, "HISS": 4.6, "HSE06, relaxed": 4.1}, "range_in_decades": 0.7, "H's_rate_over_D's": 1.3}, "400 °C": {"prefactor_THz": 17.0, "log10_of_the_rate_per_second": {"r²SCAN": 5.9, "HSE06": 6.1, "DD-PBE0": 6.1, "HISS": 6.5, "HSE06, relaxed": 6.1}, "range_in_decades": 0.6, "H's_rate_over_D's": 1.2}}}]}], "note_on_the_runs": "A run of rough relaxations has up to four, with the time of all and the steps of the longest.", "run_times": ["rough r²SCAN relaxations of a search, in our DFT code, 16 runs (172 atoms): 131 to 536 s each on 8 vCPUs (AMD EPYC, Intel Xeon).", "rough r²SCAN bands, with their saddles and descents, in our DFT code, 70 runs (172 atoms): 122 to 2,388 s each on 8 vCPUs (AMD EPYC, Intel Xeon).", "r²SCAN saddle search and single point, in our DFT code, 7 runs (172 atoms): 265 to 315 s each on 8 vCPUs (AMD EPYC, Intel Xeon).", "single points in HSE06, DD-PBE0, HISS, with the search for lower states, in our DFT code, 2 runs (172 atoms): 51 to 55 s each on one H100.", "HSE06 saddle search and single point, in our DFT code (172 atoms): 36 s on one H100.", "r²SCAN relaxation and single point, in our DFT code, 6 runs (172 atoms): 221 to 270 s each on 8 vCPUs (AMD EPYC, Intel Xeon).", "HSE06 relaxation and single point, in our DFT code (172 atoms): 26 s on one H100.", "the whole cell's rough r²SCAN force constants, by finite differences, in our DFT code, 7 runs (172 atoms): 177 to 227 s each on one H200.", "the whole cell's rough r²SCAN force constants, by finite differences, in our DFT code, 5 runs (172 atoms): 191 to 281 s each on one H100.", "single points in HSE06, DD-PBE0, HISS, with the search for lower states, in our DFT code, 10 runs (172 atoms): 40 to 63 s each on one H200.", "HSE06 saddle search and single point, in our DFT code, 5 runs (172 atoms): 30 to 37 s each on one H200.", "HSE06 relaxation and single point, in our DFT code, 5 runs (172 atoms): 23 to 34 s each on one H200.", "single points in r²SCAN, HSE06, DD-PBE0, HISS, with the search for lower states, in our DFT code, 5 runs (172 atoms): 51 to 81 s each on one H100."]}